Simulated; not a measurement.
{"formula": "Cs3KPu2Br9", "space_group": "C2/m", "property": "magnetic ground state among collinear orders", "method": {"name": "r²SCAN+rVV10", "program": "dft", "known_error": "On compounds of Ce, Yb and the actinides in our tests, it told rightly whether a magnet has a net moment or is an antiferromagnet in 29 of 41, and gave moments to 30 of 43 that have no magnetic order."}, "notes": ["The moments are spins alone, and a site's is that within a sphere whose radius is about 0.4 of its atom's shortest bond.", "The values with spin–orbit coupling rest on a further run, with no atom moved and the spins started along c. All the others leave it out. A small change in an actinide's spin doesn't show that the coupling matters little.", "The moments on plutonium are the spins alone, without the orbital moment, which opposes the spin and is usually as large or larger. The real moments on plutonium, and their order, may be quite different, and in many such metals they vanish. With five 5f electrons plutonium's real moment is about 1 μB at most, and with six it is zero, so a larger spin here doesn't mean a larger real moment.", "Without a U, r²SCAN+rVV10 can turn an insulating oxide or halide with moments into a metal.", "r²SCAN+rVV10 can give a metal moments that are too large, or that the real one lacks, and can choose the wrong order."], "caution": "Some of these results are doubtful; see the notes after them.", "structure": {"cell": {"a": 13.865, "b": 8.204, "c": 10.642, "beta": 91.51}, "sites": [["Cs", "2a", 0, 0, 0], ["Cs", "4i", 0.3215, 0, 0.6953], ["K", "2c", 0, 0, 0.5], ["Pu", "4i", 0.339, 0, 0.1724], ["Br", "2b", 0, 0.5, 0], ["Br", "4e", 0.25, 0.25, 0], ["Br", "4i", 0.202, 0, 0.3689], ["Br", "8j", 0.0539, 0.2414, 0.7119]], "relaxed_in": "r²SCAN+rVV10", "starting_structure": "a calculated one from the Alexandria database"}, "values": {"magnetic_order": "antiferromagnetic", "kind_of_order_is_decided_in_this_method": false, "net_moment_μB_per_formula_unit": 0.0, "site_moments_μB": {"Pu": [5.15, -5.15]}, "with_spin_orbit": {"sizes_of_spin_moments_μB": {"Pu": 4.99}}, "without_it_on_the_same_k_points": {"sizes_of_spin_moments_μB": {"Pu": 5.15}}, "list_of_orders": [{"order": "parallel spins", "energy_meV_per_magnetic_atom": 0}, {"order": "the ground state's order (spins opposed in all of the Pu–Pu pairs at 5.85 Å, none at 5.99 Å and all at 8.18 Å)", "energy_meV_per_magnetic_atom": 0.1}, {"order": "spins opposed in none of the Pu–Pu pairs at 5.85 Å, none at 5.99 Å and all at 8.18 Å", "energy_meV_per_magnetic_atom": 0.2}, {"order": "spins opposed in all of the Pu–Pu pairs at 5.85 Å, none at 5.99 Å and none at 8.18 Å", "energy_meV_per_magnetic_atom": 0.2}, {"order": "spins opposed in all of the Pu–Pu pairs at 5.85 Å, all at 5.99 Å and none at 8.18 Å", "energy_meV_per_magnetic_atom": 39}]}, "ground_state": {"method": "r²SCAN+rVV10", "program": "dft", "energy_above_hull_meV_per_atom": 16}, "notes_on_the_results": {"notes": ["By their coarse meshes of k-points, the list's energies can be several meV off.", "The crystal's relaxation began in space group P-3m1 with 15 atoms in the primitive cell, and didn't keep that symmetry.", "A partly filled 5f shell has several states in r²SCAN, and a calculation can end in one that is up to 0.1 eV per atom above the lowest, with another gap and another ranking of the magnetic orders. In our tests, r²SCAN's volumes for metals with moments on plutonium ran from 6% too small to 10% too large. An order of the 5f electrons can distort a crystal far more here than it really does: in our tests it strained a cubic one by 3.5%. In our tests, r²SCAN put plutonium's dihalides, Pu₂Cl₅ and Pu₂Br₅ 50 to 150 meV per atom below mixtures of the metal and the trihalide. That is doubtful, since a study of the phase diagram of Pu and PuCl₃ found no lower chloride (Los Alamos report LADC-5728).", "The magnetic order is undecided, since the lowest states are too close to rank with confidence. One of them has a net moment of 11.0 μB per formula unit, and the values are for another. Spins are opposed in all of the Pu–Pu pairs at 5.85 Å and in none at 5.99 Å. The spins form (100) layers 2.5 to 4.5 Å apart, two up and two down. The pairs that Br bridges at over 140° are Pu–Br–Pu at 5.85 Å (180°), all opposed; and Pu–Br–Pu at 5.99 Å (180°), all parallel.", "This is the lowest state found from 23 collinear starts. The list's distances and energies, per Pu, are from rougher runs with fewer k-points, on one structure close to the final one. With the two compared states relaxed and with the full k-points, this state lies 0.3 meV per Pu below parallel spins. The list leaves out further states, from +16.9 up.", "The states in the list of orders may have different fillings of the f orbitals, and much of their differences in energy may not be a coupling of the spins.", "Parallel spins gain 103 meV per Pu on leaving the crystal's symmetry, under which the electrons share a degenerate level's orbitals equally. That comes from filling some of those orbitals rather than others, together with the distortion, and mostly from the filling if the atoms hardly move. The comparison of the orders allows for it.", "Spin–orbit coupling, which the search of orders leaves out, splits an f shell's levels by itself, so the real crystal may gain nothing by distorting.", "The ground state's Fermi level lies about 0.1 eV above a gap of about 0.4 eV, with 2 electrons between them for every 30 atoms. DFT can miss strong correlation in the 5f bands of plutonium, so the real states at the Fermi level may be quite different."]}}